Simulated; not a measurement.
{"material": "amorphous SiO₂/largely crystalline HfO₂ with an oxide layer of Sn, at 10.9×10¹⁴ cations/cm²", "family": "thinner and thicker dipole layers between amorphous silica and largely crystalline hafnia", "design": {"dopant": "Sn", "codopant": null, "share": 50, "cations": 12}, "added_cations_1e14_per_cm2": {"Sn": 10.88}, "method": "Learned potentials made this structure. NEP89 quenched the two films, and PET-MAD relaxed them, and then, with every mass set to 25 u, melted the middle of the stack at 5000 K, held it at 3200 K for 4.5 ps, cooled it to 1400 K in 9 ps and then to 100 K, and relaxed it. r²SCAN at 500 eV (PAW, Γ point, dipole correction) then relaxed it for up to 12 steps, towards 0.12 eV/Å. Atoms tagged 0 stayed where the potentials put them, and those tagged 2 moved as one body. The undoped stacks' and crystalline oxides' values were calculated beforehand in the DFT code, with the same PAW files. A threshold shift is the vacuum step of a blank, which is the same stack with a layer of HfO₂, less this stack's. The blank's layer has as many cations as this one. What HSE06 adds to the blank is taken from a blank with eight. No cell was tested for whether bonds still join the silica to the hafnia.", "check_against_measurements": "At this dose the method failed its check. With La, Al and Y, mean shifts from the blank were 0.37 V off, where predicting no shift gives 0.29, though the three came out in the measured order. From the stack with no layer, which wasn't the check's zero, they were 0.20 V off. The measured values were interpolated or scaled from other doses, and the other elements and quantities are unchecked at this one. No measured shift was compared for Sn.", "limits": "There is no silicon channel, gate metal or fixed charge, and the layer was put at the interface by hand. The potentials have no explicit long-range electrostatics. PET-MAD's energies favour large dipoles more than r²SCAN's do, so it probably exaggerates differences between layers. The slab's free faces can set its gap. The melt's height is fixed by an assumed volume for each oxide, which the added thickness mostly repeats.", "note": "This is one small glass. Its step scatters from glass to glass by 0.6 to 1.2 V, depending on the layer, so only the mean of many is a prediction. A state's shares are as the DFT code divides it among the atoms, and another division would give other shares.", "zero_of_the_shifts": "The blank only adds HfO₂ to HfO₂, which should shift nothing, yet its vacuum step lies 0.41 ± 0.05 V from that of the stack with no layer, for an unknown cause. So the zero of these shifts is unsure by about that much, and those from the blank were mostly more negative than the measured ones.", "threshold_shift_of_all_cells_V": {"mean": 0.073, "standard_error": 0.07, "cells": 122, "mean_from_the_stack_with_no_layer": 0.473}, "r2SCAN": {"vacuum_step_hafnia_less_silica_eV": -1.527, "slab_gap_eV": 2.766, "highest_filled_state_shares": {"O": 0.95, "Si": 0.0, "Hf": 0.04, "Sn": 0.01}, "lowest_empty_state_shares": {"O": 0.59, "Si": 0.01, "Hf": 0.04, "Sn": 0.36}, "threshold_shift_V": 0.783, "largest_force_left_eV_per_angstrom": 0.102, "dopants": {"Sn": {"effective_coordination_number": 5.1, "oxygen_bond_angstrom": 2.041, "share_of_its_oxygens_on_Si": 0.27, "share_of_its_oxygens_on_Hf": 0.57}}, "Si_O_Si_bridges": 42, "oxygens_on_one_Si": 12, "O_O_bonds": 0}, "structure_from_the_learned_potentials": {"cell_angstrom": [10.5, 10.5, 31.0], "elements": "O O O Si O Si O Si O O O Si Si O Si O Si O O Si O O O Si Si O O O Si Si O Si O Si O Si O Si O Si O O Si O Si O O O O Si O O O O O O O O O O Si O Si O Si O O O O O Si O Hf Hf O Hf O O O O O O Hf O Hf Hf O Hf O Hf O O O O O Hf Hf Hf O O Hf O Hf O O O O Hf Hf O O O Hf O O O Hf O O Hf O O O Hf O O O O O O Hf O Hf O O O Hf O O Hf O O Hf O O O Sn O O Sn Sn O Sn O Sn Sn O O O O O O O O Sn O O Sn Sn O Sn O O Sn O Sn O O O O", "tags": "111010011010001111101001000000111001010101100100101101010011110010001110222112122122121111221112111212121121212122121122212221212111212212121221111111111111111111111111111111111111", "positions_angstrom": [[2.851, 5.654, 10.104], [0.924, 6.11, 13.587], [4.678, 0.211, 9.933], [3.048, 6.274, 8.603], [4.54, 6.482, 11.995], [3.704, 4.766, 6.137], [3.866, 1.414, 7.648], [3.472, 10.382, 10.938], [0.08, 8.151, 12.267], [5.513, 8.206, 5.523], [7.336, 3.497, 17.338], [8.765, 9.824, 6.456], [5.03, 0.634, 8.465], [2.208, 0.648, 5.699], [0.326, 4.115, 17.066], [9.377, 9.796, 16.749], [5.596, 7.005, 9.15], [6.03, 7.981, 10.368], [8.394, 1.583, 9.994], [8.962, 6.721, 6.647], [6.89, 0.611, 12.706], [8.94, 5.704, 7.926], [10.147, 10.12, 5.611], [10.075, 6.908, 13.218], [7.987, 1.631, 8.442], [7.657, 6.452, 5.676], [0.04, 3.918, 9.084], [5.44, 9.821, 7.573], [5.764, 9.775, 5.966], [8.961, 4.293, 8.723], [4.673, 3.667, 18.659], [5.067, 7.991, 11.713], [0.448, 1.407, 9.331], [3.611, 1.467, 6.048], [2.461, 5.691, 5.534], [7.145, 9.563, 13.116], [8.666, 0.412, 7.645], [8.864, 4.378, 11.663], [1.766, 6.825, 7.781], [0.784, 10.319, 9.252], [6.324, 6.992, 7.72], [5.452, 5.5, 9.803], [3.052, 2.723, 11.934], [6.371, 1.542, 8.515], [6.106, 6.777, 6.115], [1.27, 8.416, 15.257], [8.414, 3.063, 7.793], [5.112, 5.533, 5.712], [2.125, 10.15, 10.118], [1.471, 6.856, 6.172], [3.793, 8.978, 11.638], [9.95, 0.396, 12.232], [4.819, 0.511, 5.371], [4.217, 3.833, 11.594], [8.879, 8.308, 7.052], [3.468, 1.155, 11.931], [3.632, 4.993, 7.758], [3.628, 3.132, 5.725], [2.453, 2.95, 13.41], [10.066, 3.177, 11.463], [9.763, 9.383, 11.624], [8.233, 8.999, 12.038], [1.202, 9.896, 6.118], [1.726, 8.403, 5.638], [4.246, 5.3, 10.91], [1.096, 9.805, 7.722], [4.09, 7.516, 8.801], [7.354, 10.024, 5.639], [8.262, 4.581, 10.158], [2.006, 2.942, 10.725], [0.528, 2.81, 10.14], [10.402, 6.494, 5.905], [4.247, 9.381, 25.195], [9.504, 9.376, 25.207], [5.394, 0.628, 25.629], [3.527, 9.46, 21.451], [4.894, 3.931, 15.894], [0.468, 2.376, 23.811], [1.944, 0.654, 22.014], [5.72, 5.88, 23.81], [5.39, 4.131, 25.624], [4.534, 7.79, 21.984], [4.243, 5.877, 25.194], [8.25, 2.376, 23.624], [0.536, 0.476, 20.464], [1.585, 0.628, 24.093], [7.004, 4.312, 21.966], [8.418, 5.763, 21.489], [1.965, 7.576, 21.952], [6.06, 7.788, 18.957], [0.471, 9.378, 23.812], [8.245, 5.88, 23.624], [4.79, 9.187, 19.747], [9.507, 4.02, 21.728], [4.9, 6.125, 19.975], [1.58, 7.627, 24.089], [3.559, 5.331, 18.465], [6.125, 0.439, 19.782], [10.098, 2.462, 19.897], [2.954, 0.633, 25.568], [2.69, 1.205, 18.084], [0.147, 7.622, 25.622], [3.564, 6.158, 21.654], [5.39, 7.628, 25.626], [2.091, 9.502, 20.04], [10.17, 9.005, 20.697], [8.208, 0.628, 25.586], [9.102, 1.136, 17.877], [4.245, 2.377, 25.197], [7.083, 0.544, 21.877], [2.993, 5.874, 23.606], [5.5, 6.08, 17.654], [1.581, 4.126, 24.09], [2.999, 9.389, 23.607], [8.803, 0.553, 19.788], [5.725, 9.381, 23.816], [8.529, 2.213, 21.413], [4.326, 4.035, 21.443], [2.95, 4.129, 25.563], [9.502, 2.374, 25.207], [0.465, 5.875, 23.807], [7.657, 7.595, 21.922], [8.205, 7.629, 25.58], [6.835, 4.129, 24.106], [0.147, 4.125, 25.625], [2.388, 6.02, 19.971], [2.998, 2.376, 23.606], [2.681, 2.42, 16.635], [2.951, 7.63, 25.558], [10.187, 6.085, 20.444], [8.4, 9.494, 21.495], [1.358, 4.316, 18.396], [9.499, 5.874, 25.206], [2.832, 9.969, 16.993], [8.204, 4.127, 25.58], [8.254, 9.386, 23.624], [0.991, 7.652, 20.076], [0.151, 0.625, 25.627], [0.675, 0.374, 18.267], [6.84, 0.629, 24.11], [4.655, 1.103, 18.428], [5.724, 2.378, 23.816], [6.835, 7.629, 24.107], [1.813, 3.978, 21.873], [7.995, 7.392, 17.798], [9.738, 0.697, 22.04], [1.957, 6.598, 15.157], [4.253, 8.019, 15.097], [5.052, 1.061, 15.638], [7.711, 5.42, 17.399], [8.109, 8.218, 15.936], [1.315, 4.573, 15.802], [5.698, 2.375, 17.072], [7.038, 6.333, 15.551], [3.191, 2.35, 21.559], [5.932, 4.189, 20.208], [9.232, 5.791, 12.318], [4.496, 0.809, 21.232], [3.107, 6.322, 16.842], [3.541, 5.52, 14.424], [7.229, 9.162, 19.857], [7.327, 9.555, 14.738], [9.275, 7.429, 14.521], [10.128, 9.46, 10.02], [0.553, 4.198, 20.323], [5.944, 8.801, 17.228], [10.166, 2.634, 17.009], [8.397, 1.62, 11.945], [5.03, 6.222, 15.659], [7.452, 5.463, 19.61], [4.643, 9.694, 16.06], [6.843, 2.411, 20.133], [9.671, 5.229, 17.162], [3.053, 3.616, 15.108], [0.88, 7.705, 18.136], [0.862, 9.24, 16.971], [2.151, 2.003, 19.864], [5.922, 8.532, 12.941], [7.878, 3.438, 12.549], [7.096, 0.962, 17.829]]}, "structure_after_r2SCAN": {"cell_angstrom": [10.5, 10.5, 31.0], "elements": "O O O Si O Si O Si O O O Si Si O Si O Si O O Si O O O Si Si O O O Si Si O Si O Si O Si O Si O Si O O Si O Si O O O O Si O O O O O O O O O O Si O Si O Si O O O O O Si O Hf Hf O Hf O O O O O O Hf O Hf Hf O Hf O Hf O O O O O Hf Hf Hf O O Hf O Hf O O O O Hf Hf O O O Hf O O O Hf O O Hf O O O Hf O O O O O O Hf O Hf O O O Hf O O Hf O O Hf O O O Sn O O Sn Sn O Sn O Sn Sn O O O O O O O O Sn O O Sn Sn O Sn O O Sn O Sn O O O O", "tags": "111010011010001111101001000000111001010101100100101101010011110010001110222112122122121111221112111212121121212122121122212221212111212212121221111111111111111111111111111111111111", "positions_angstrom": [[2.875, 5.655, 10.11], [1.278, 5.91, 13.485], [4.716, 0.128, 9.913], [3.048, 6.274, 8.603], [4.601, 6.467, 11.988], [3.704, 4.766, 6.137], [3.866, 1.414, 7.648], [3.51, 10.324, 10.918], [0.286, 8.025, 12.244], [5.513, 8.206, 5.523], [7.905, 3.141, 17.096], [8.765, 9.824, 6.456], [5.03, 0.634, 8.465], [2.208, 0.648, 5.699], [0.9, 3.732, 16.998], [9.939, 9.439, 16.68], [5.6, 7.014, 9.14], [6.053, 7.983, 10.354], [8.402, 1.562, 9.996], [8.962, 6.721, 6.647], [7.167, 0.501, 12.805], [8.94, 5.704, 7.926], [10.147, 10.12, 5.611], [10.419, 6.745, 13.215], [7.987, 1.631, 8.442], [7.657, 6.452, 5.676], [0.04, 3.918, 9.084], [5.44, 9.821, 7.573], [5.764, 9.775, 5.966], [8.961, 4.293, 8.723], [5.376, 3.234, 18.53], [5.112, 7.984, 11.707], [0.467, 1.369, 9.327], [3.611, 1.467, 6.048], [2.461, 5.691, 5.534], [7.343, 9.422, 13.106], [8.666, 0.412, 7.645], [8.975, 4.308, 11.689], [1.766, 6.825, 7.781], [0.815, 10.282, 9.253], [6.324, 6.992, 7.72], [5.473, 5.503, 9.777], [3.132, 2.683, 11.861], [6.371, 1.542, 8.515], [6.106, 6.777, 6.115], [1.866, 8.042, 15.141], [8.414, 3.063, 7.793], [5.112, 5.533, 5.712], [2.157, 10.113, 10.113], [1.471, 6.856, 6.172], [3.812, 8.94, 11.662], [10.084, 0.257, 12.236], [4.819, 0.511, 5.371], [4.28, 3.806, 11.526], [8.879, 8.308, 7.052], [3.549, 1.121, 11.87], [3.632, 4.993, 7.758], [3.628, 3.132, 5.725], [2.614, 2.85, 13.376], [10.156, 3.085, 11.445], [9.916, 9.24, 11.627], [8.398, 8.805, 12.043], [1.202, 9.896, 6.118], [1.726, 8.403, 5.638], [4.282, 5.295, 10.893], [1.096, 9.805, 7.722], [4.09, 7.516, 8.801], [7.354, 10.024, 5.639], [8.338, 4.57, 10.204], [2.072, 2.915, 10.666], [0.587, 2.788, 10.09], [10.402, 6.494, 5.905], [5.049, 8.905, 25.077], [10.306, 8.9, 25.089], [6.196, 0.152, 25.511], [4.244, 8.988, 21.304], [5.384, 3.572, 15.805], [1.27, 1.9, 23.692], [2.699, 0.178, 21.883], [6.522, 5.404, 23.692], [6.192, 3.655, 25.506], [5.287, 7.335, 21.812], [5.045, 5.402, 25.076], [9.052, 1.9, 23.506], [1.259, -0.007, 20.366], [2.387, 0.152, 23.974], [7.768, 3.81, 21.844], [9.149, 5.289, 21.352], [2.715, 7.137, 21.82], [6.695, 7.324, 18.898], [1.273, 8.902, 23.694], [9.047, 5.404, 23.505], [5.426, 8.739, 19.554], [10.244, 3.517, 21.592], [5.64, 5.629, 19.884], [2.382, 7.151, 23.97], [4.231, 4.886, 18.308], [6.844, -0.005, 19.611], [10.746, 1.939, 19.74], [3.756, 0.157, 25.45], [3.35, 0.764, 17.941], [0.949, 7.146, 25.504], [4.291, 5.711, 21.52], [6.192, 7.152, 25.508], [2.787, 9.032, 19.902], [10.858, 8.556, 20.548], [9.01, 0.152, 25.468], [9.746, 0.756, 17.823], [5.046, 1.902, 25.079], [7.814, 0.096, 21.807], [3.795, 5.398, 23.488], [6.034, 5.741, 17.535], [2.383, 3.65, 23.972], [3.801, 8.913, 23.489], [9.32, 0.094, 19.696], [6.527, 8.905, 23.697], [9.203, 1.735, 21.303], [5.05, 3.566, 21.327], [3.752, 3.653, 25.445], [10.304, 1.898, 25.089], [1.267, 5.399, 23.689], [8.406, 7.105, 21.812], [9.007, 7.153, 25.462], [7.637, 3.653, 23.988], [0.949, 3.649, 25.507], [3.136, 5.634, 19.81], [3.799, 1.9, 23.488], [3.222, 2.033, 16.534], [3.753, 7.154, 25.44], [10.934, 5.598, 20.369], [9.099, 9.027, 21.374], [1.966, 3.896, 18.303], [10.301, 5.398, 25.088], [3.465, 9.547, 16.86], [9.006, 3.651, 25.462], [9.056, 8.91, 23.506], [1.688, 7.191, 19.932], [0.953, 0.149, 25.509], [1.312, -0.053, 18.162], [7.641, 0.153, 23.992], [5.306, 0.679, 18.31], [6.526, 1.902, 23.698], [7.636, 7.153, 23.989], [2.554, 3.511, 21.733], [8.567, 6.978, 17.738], [10.468, 0.24, 21.894], [2.426, 6.178, 15.05], [4.842, 7.615, 15.078], [5.579, 0.723, 15.552], [8.304, 5.042, 17.234], [8.505, 7.981, 15.967], [1.817, 4.204, 15.701], [6.295, 1.996, 16.955], [7.552, 5.958, 15.448], [3.937, 1.881, 21.43], [6.64, 3.735, 20.096], [9.463, 5.665, 12.38], [5.225, 0.345, 21.086], [3.637, 5.85, 16.716], [4.022, 5.144, 14.288], [7.857, 8.67, 19.807], [7.552, 9.219, 14.722], [9.73, 7.258, 14.583], [10.194, 9.372, 10.013], [1.248, 3.663, 20.214], [6.671, 8.477, 17.136], [10.756, 2.252, 16.918], [8.577, 1.538, 11.932], [5.543, 5.797, 15.533], [8.156, 4.98, 19.475], [5.33, 9.31, 15.918], [7.524, 1.959, 20.005], [10.259, 4.849, 17.131], [3.543, 3.248, 15.017], [1.46, 7.302, 18.009], [1.452, 8.843, 16.851], [2.832, 1.569, 19.753], [5.991, 8.587, 12.889], [8.006, 3.343, 12.567], [7.74, 0.602, 17.673]]}, "run_times": ["melt and quench of 2 cells with the learned potential PET-MAD, 64 runs (180 atoms): 2,368 to 6,278 s each on 4 vCPUs (AMD EPYC, Intel Xeon).", "r²SCAN relaxation, 126 runs (180 atoms): 95 to 953 s each on 16 vCPUs (AMD EPYC, Intel Xeon).", "HSE06 single point, 4 runs (180 atoms): 495 to 912 s each on 16 vCPUs (AMD EPYC, Intel Xeon)."]}